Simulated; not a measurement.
{"material": "Re₃B on GaN(000-1)", "family": "contacts to nitride semiconductors", "design": {"semiconductor": "GaN", "face": "(000-1)", "contact": "Re3B"}, "name": "Re₃B on GaN(000-1)", "semiconductor": "GaN", "semiconductor_face": "(000-1)", "contact": "Re3B", "contact_structure": "relaxed from COD 1511311", "contact_space_group": "Cmcm", "spin": "none, so any magnetic order is left out", "terminating_element": null, "segregated_element": null, "method": "Periodic cells of alternating semiconductor and contact, each with two interfaces and its own orientation of the contact, which takes the strain. The learned potential PET-MAD chose each cell's endings and arrangement. Our DFT code then relaxed all but the semiconductor's middle in r²SCAN (PAW, 480 eV). A barrier joins r²SCAN's Fermi level to the bulk's HSE06 band edges through the electrostatic potential in that middle, with spin–orbit coupling in the valence edge. It is the named face's, and the interface energy is the mean of that face's and the opposite one's. The interface energy is against the bulk semiconductor and the strained contact, whose strain energy is the learned potential's, at the chemical potentials given, which are in the middle of any range that is left free, and against the pure element for any added atoms. That with no reservoir has each cell at the potentials that favour it least, of those that the two crystals allow. A relaxation has settled once its forces are under 0.12 eV/Å and the next step promises under 0.03 eV, or once they are under 0.35 eV/Å and two steps have gained under 0.03 eV.", "check_against_measurements": {"summary": "This method failed its comparison with measurements on such contacts. Against published electron barriers of 13 contacts on GaN and AlN, it was 1.16 eV off (root mean square), though studies of n-type and p-type layers differ by more than that among themselves. Within one study, the difference between two contacts was 1.00 eV off, which is worse than the 0.42 eV of predicting none. AlGaN₂, BN, most compounds and interface energies are unchecked. That comparison came before the search was made to favour stoichiometric faces, and a rerun of most of its cases was still worse than predicting none. The calculated gaps of GaN and AlN are 3.15 and 5.61 eV, against a measured 3.43 (Liu et al., MRS Proceedings) and 6.02 (Physical Review B 82, 075208, 2010). So these values are this method's, and aren't known to be a real contact's.", "properties": {}}, "notes": ["on this polar face the barrier is rough, as the potential's slope in the semiconductor's middle is followed in a straight line to the face", "every interface is clean and at 0 K; the search lets the outer 3 to 4 Å of each crystal mix, which for a reactive metal can take up most or all of the contact, as that may be only 11 Å thick", "the search is short and can miss the lowest arrangement, and the barriers have no image lowering or band bending", "the k-mesh is shifted to leave out the zone's centre, so states at a band's very edge aren't sampled; a negative barrier means that the Fermi level lies in the band, and its size is rough", "VASP supplied the band edges' small steps from the k-mesh to the true extrema, and the spin–orbit shift", "in choosing the cells, any more or less N than a stoichiometric face has was priced at whichever end of the semiconductor's range of chemical potentials favours it least", "the search could add or remove outer atoms, so the element that meets the contact needn't be the one that usually ends this face"], "electron_barrier_eV": 0.79, "hole_barrier_eV": 2.36, "hse06_band_gap_eV": 3.15, "interface_energy_J_per_m2": 2.79, "interface_energy_with_no_reservoir_J_per_m2": 2.99, "values_are": "means over the cells", "cells_without_a_result": 0, "barrier_standard_error_eV": 0.19, "barrier_standard_error_is": "from the 0.27 eV by which such a contact's cells usually scatter", "chemical_potentials_against_the_elements_eV": {"Ga": -0.65, "N": -0.65, "Re": -0.15, "B": -0.45}, "cells": [{"contact_face": "(001)", "contact_strains_percent": [4.6, -0.5], "area_angstrom2": 70.4, "formula": "B31Ga72N72Re80", "electron_barrier_eV": 0.74, "hole_barrier_eV": 2.42, "interface_energy_J_per_m2": 2.75, "rough_electron_barrier_at_the_opposite_face_eV": 1.26, "k_mesh": [4, 2, 1], "largest_force_eV_per_angstrom": 0.117, "relaxation_settled": true, "thickest_mixed_layer_angstrom": 0.0, "contact_atoms": 111, "contact_atoms_over_3.6_angstrom_from_the_semiconductors": 83, "structure_from_the_learned_potential": {"lattice_angstrom": [[-3.188, 5.523, 0.0], [-7.971, -8.284, 0.0], [-1.494, -2.773, 43.525]], "species": ["Re", "Re", "Re", "Re", "Re", "Re", "Re", "Re", "Re", "Re", "B", "B", "B", "B", "B", "Re", "Re", "Re", "Re", "Re", "Ga", "Ga", "N", "Ga", "N", "Ga", "Ga", "Ga", "Ga", "N", "N", "Ga", "N", "N", "N", "N", "Ga", "N", "Ga", "Ga", "Ga", "Ga", "Ga", "N", "N", "Ga", "Ga", "N", "N", "N", "N", "N", "Ga", "Ga", "Ga", "Ga", "Ga", "Ga", "Ga", "Ga", "N", "N", "N", "N", "N", "N", "N", "N", "Ga", "Ga", "Ga", "Ga", "Ga", "Ga", "Ga", "Ga", "N", "N", "N", "N", "N", "N", "N", "N", "Ga", "Ga", "Ga", "Ga", "Ga", "Ga", "Ga", "Ga", "N", "N", "N", "N", "N", "N", "N", "N", "Ga", "Ga", "Ga", "Ga", "Ga", "Ga", "Ga", "Ga", "N", "N", "N", "N", "N", "N", "N", "N", "Ga", "Ga", "Ga", "Ga", "Ga", "Ga", "Ga", "Ga", "N", "N", "N", "N", "N", "N", "N", "N", "Ga", "Ga", "Ga", "Ga", "Ga", "Ga", "Ga", "Ga", "N", "N", "N", "N", "N", "N", "N", "N", "Ga", "Ga", "Ga", "Ga", "Ga", "Ga", "Ga", "Ga", "N", "N", "N", "N", "N", "N", "N", "N", "B", "B", "B", "Re", "Re", "Re", "Re", "Re", "B", "B", "B", "Re", "Re", "Re", "Re", "Re", "Re", "Re", "Re", "Re", "Re", "Re", "Re", "Re", "Re", "Re", "B", "B", "B", "B", "B", "Re", "Re", "Re", "Re", "Re", "Re", "Re", "Re", "Re", "Re", "B", "B", "B", "B", "B", "Re", "Re", "Re", "Re", "Re", "Re", "Re", "Re", "Re", "Re", "Re", "Re", "Re", "Re", "Re", "Re", "Re", "Re", "Re", "Re", "B", "B", "B", "B", "B", "Re", "Re", "Re", "Re", "Re", "Re", "Re", "Re", "Re", "Re", "B", "B", "B", "B", "B", "Re", "Re", "Re", "Re", "Re"], "cartesian_positions_angstrom": [[-1.528, 0.187, -15.2], [-5.652, 2.917, -15.208], [-6.612, 0.147, -15.178], [-8.524, -5.334, -15.185], [-7.562, -2.598, -15.163], [-3.207, 2.287, -14.071], [-4.152, -0.494, -14.062], [-10.239, -3.217, -13.967], [-5.092, -3.258, -13.902], [-6.063, -5.989, -13.872], [-2.604, 0.527, -13.019], [-3.434, -2.256, -13.12], [-7.541, 0.499, -13.039], [-8.567, -2.247, -13.012], [-9.609, -4.989, -13.012], [-1.555, -1.333, -12.974], [-0.665, 1.423, -12.994], [-7.651, -4.138, -12.963], [-6.613, -1.391, -12.952], [-5.6, 1.396, -12.992], [-4.814, -2.789, -10.791], [-6.403, -5.553, -10.838], [-4.723, 0.89, -10.098], [-3.112, -0.082, -10.7], [-6.369, -1.821, -10.073], [-3.187, 5.476, -10.773], [-1.547, 2.702, -10.676], [-7.977, -2.75, -10.663], [-4.786, 2.761, -10.707], [-7.952, -4.607, -10.028], [-4.839, -4.602, -10.077], [-6.4, 0.058, -10.686], [-9.579, -1.845, -10.086], [-3.234, -1.89, -10.021], [-3.146, 3.646, -10.073], [-1.574, 0.878, -9.981], [-4.809, -4.599, -8.117], [-6.382, 0.016, -7.492], [-3.206, -1.857, -8.079], [-9.576, -1.839, -8.115], [-1.585, 0.906, -8.047], [-7.961, -4.603, -8.067], [-3.174, 3.675, -8.095], [-4.778, 2.758, -7.479], [-7.973, -2.752, -7.476], [-6.372, -1.831, -8.083], [-4.766, 0.917, -8.096], [-9.558, -5.526, -7.453], [0.013, -0.015, -7.456], [-6.377, -5.534, -7.46], [-3.192, -0.014, -7.452], [-4.799, -2.771, -7.457], [-7.972, -2.757, -5.509], [-6.379, 0.006, -5.517], [-4.78, 2.759, -5.511], [-6.374, -5.526, -5.503], [-4.788, -2.764, -5.499], [-3.191, -0.005, -5.494], [-9.563, -5.522, -5.495], [0.007, -0.006, -5.499], [-9.564, -1.843, -4.871], [-4.783, -4.605, -4.875], [-3.188, -1.848, -4.876], [-7.968, -4.599, -4.876], [-6.379, -1.835, -4.879], [-4.786, 0.919, -4.877], [-3.19, 3.677, -4.872], [-1.592, 0.916, -4.875], [-9.565, -1.841, -2.917], [-4.783, -4.602, -2.917], [-3.188, -1.841, -2.917], [-7.971, -4.602, -2.917], [-6.377, -1.841, -2.917], [-4.783, 0.92, -2.917], [-3.188, 3.682, -2.917], [-1.594, 0.92, -2.917], [-7.971, -2.761, -2.277], [-6.377, 0.0, -2.277], [-4.783, 2.761, -2.277], [-6.377, -5.522, -2.277], [-4.783, -2.761, -2.277], [-3.188, 0.0, -2.277], [-9.565, -5.522, -2.277], [0.0, 0.0, -2.277], [-7.971, -2.761, -0.32], [-6.377, 0.0, -0.32], [-4.783, 2.761, -0.32], [-6.377, -5.522, -0.32], [-4.783, -2.761, -0.32], [-3.188, 0.0, -0.32], [-9.565, -5.522, -0.32], [0.0, 0.0, -0.32], [-9.565, -1.841, 0.32], [-4.783, -4.602, 0.32], [-3.188, -1.841, 0.32], [-7.971, -4.602, 0.32], [-6.377, -1.841, 0.32], [-4.783, 0.92, 0.32], [-3.188, 3.682, 0.32], [-1.594, 0.92, 0.32], [-9.565, -1.841, 2.277], [-4.783, -4.602, 2.277], [-3.188, -1.841, 2.277], [-7.971, -4.602, 2.277], [-6.377, -1.841, 2.277], [-4.783, 0.92, 2.277], [-3.188, 3.682, 2.277], [-1.594, 0.92, 2.277], [-7.971, -2.761, 2.917], [-6.377, 0.0, 2.917], [-4.783, 2.761, 2.917], [-6.377, -5.522, 2.917], [-4.783, -2.761, 2.917], [-3.188, 0.0, 2.917], [-9.565, -5.522, 2.917], [0.0, 0.0, 2.917], [-7.963, -2.753, 4.86], [-6.374, 0.004, 4.863], [-4.787, 2.757, 4.862], [-6.375, -5.516, 4.864], [-4.783, -2.756, 4.868], [-3.192, 0.003, 4.864], [-9.563, -5.519, 4.857], [0.0, -0.002, 4.858], [-9.564, -1.842, 5.494], [-4.777, -4.599, 5.514], [-3.186, -1.836, 5.519], [-7.974, -4.593, 5.507], [-6.374, -1.83, 5.528], [-4.784, 0.92, 5.535], [-3.193, 3.675, 5.5], [-1.596, 0.922, 5.502], [-1.592, 0.921, 7.435], [-3.201, 3.662, 7.432], [-9.555, -1.843, 7.428], [-3.187, -1.837, 7.459], [-7.974, -4.579, 7.448], [-4.773, -4.602, 7.458], [-6.371, -1.812, 7.479], [-4.796, 0.919, 7.485], [-6.387, -5.524, 8.052], [-3.188, 5.506, 8.05], [-1.6, 2.758, 8.089], [-4.777, -2.758, 8.103], [-7.96, -2.738, 8.12], [-3.179, 0.006, 8.124], [-4.793, 2.763, 8.133], [-6.383, 0.02, 8.187], [-11.106, -2.819, 9.967], [-6.396, -5.556, 9.975], [-1.615, 2.769, 10.021], [-4.786, -2.812, 10.033], [-3.168, 0.009, 10.053], [-4.788, 2.745, 10.081], [-7.94, -2.675, 10.077], [-6.4, 0.054, 10.182], [-8.003, -4.562, 10.587], [-9.595, -1.856, 10.64], [-3.205, 3.649, 10.692], [-1.529, 0.922, 10.676], [-4.895, -4.62, 10.731], [-3.185, -1.821, 10.726], [-6.282, -1.805, 10.751], [-4.726, 0.936, 10.77], [-7.832, -4.58, 12.046], [-1.078, 0.808, 12.07], [-3.512, -1.835, 12.182], [-10.053, -1.854, 12.694], [-5.754, -1.74, 12.728], [-3.337, 3.66, 12.747], [-5.764, -4.65, 12.774], [-4.255, 0.893, 12.792], [-9.332, -3.885, 12.914], [-4.142, -3.212, 13.013], [-7.992, -1.034, 13.066], [-8.508, -5.646, 13.845], [-7.631, -2.991, 13.867], [-6.46, 0.37, 13.917], [-1.574, 0.014, 13.938], [-5.491, 2.871, 13.984], [-4.058, -0.683, 14.904], [-3.083, 2.088, 14.913], [-10.19, -3.461, 14.964], [-6.02, -6.222, 14.982], [-5.097, -3.384, 14.993], [-4.667, 3.998, 16.262], [-8.516, -7.059, 16.192], [-5.623, 1.238, 16.25], [-7.583, -4.317, 16.191], [-6.608, -1.499, 16.168], [-7.751, 0.399, 16.336], [-3.58, -2.369, 16.344], [-8.686, -2.378, 16.326], [-2.657, 0.38, 16.324], [-9.674, -5.14, 16.351], [-4.264, -0.645, 17.611], [-3.304, 2.105, 17.636], [-5.221, -3.402, 17.639], [-10.315, -3.408, 17.648], [-6.181, -6.176, 17.644], [-6.696, 0.044, 18.479], [-5.733, 2.816, 18.502], [-7.636, -2.705, 18.47], [-1.592, 0.054, 18.501], [-8.611, -5.48, 18.496], [-3.193, -0.985, 19.796], [-2.24, 1.776, 19.802], [-4.151, -3.753, 19.797], [-9.243, -3.748, 19.787], [-8.298, -0.991, 19.794], [-6.25, -4.599, 19.894], [-5.289, -1.834, 19.887], [-10.398, -1.84, 19.904], [-4.339, 0.922, 19.897], [-3.379, 3.69, 19.903], [-6.834, 0.073, 21.15], [-5.879, 2.839, 21.161], [-7.789, -2.685, 21.145], [-1.733, 0.079, 21.162], [-8.748, -5.443, 21.158], [-4.328, -0.623, 22.179], [-3.371, 2.138, 22.183], [-5.283, -3.388, 22.178], [-10.387, -3.388, 22.19], [-6.241, -6.152, 22.184], [-4.911, 4.058, 23.432], [-8.737, -6.989, 23.433], [-5.869, 1.297, 23.425], [-7.782, -4.231, 23.426], [-6.827, -1.471, 23.421], [-7.98, 0.44, 23.546], [-3.835, -2.315, 23.549], [-8.936, -2.321, 23.556], [-2.877, 0.448, 23.555], [-9.891, -5.078, 23.56], [-4.497, -0.586, 24.845], [-3.54, 2.174, 24.855], [-5.457, -3.358, 24.847], [-10.555, -3.354, 24.864], [-6.412, -6.121, 24.857], [-6.913, 0.104, 25.674], [-5.952, 2.874, 25.685], [-7.867, -2.67, 25.687], [-1.801, 0.106, 25.696], [-8.816, -5.427, 25.701], [-3.467, -0.911, 26.947], [-2.504, 1.845, 26.946], [-4.426, -3.689, 26.94], [-9.522, -3.694, 26.947], [-8.567, -0.939, 26.938], [-6.542, -4.567, 27.17], [-5.578, -1.784, 27.144], [-10.676, -1.792, 27.198], [-4.615, 1.007, 27.166], [-3.656, 3.752, 27.195]]}, "structure_relaxed_in_r2scan": {"lattice_angstrom": [[-3.188, 5.523, 0.0], [-7.971, -8.284, 0.0], [-1.635, -2.852, 43.56]], "species": ["Re", "Re", "Re", "Re", "Re", "Re", "Re", "Re", "Re", "Re", "B", "B", "B", "B", "B", "Re", "Re", "Re", "Re", "Re", "Ga", "Ga", "N", "Ga", "N", "Ga", "Ga", "Ga", "Ga", "N", "N", "Ga", "N", "N", "N", "N", "Ga", "N", "Ga", "Ga", "Ga", "Ga", "Ga", "N", "N", "Ga", "Ga", "N", "N", "N", "N", "N", "Ga", "Ga", "Ga", "Ga", "Ga", "Ga", "Ga", "Ga", "N", "N", "N", "N", "N", "N", "N", "N", "Ga", "Ga", "Ga", "Ga", "Ga", "Ga", "Ga", "Ga", "N", "N", "N", "N", "N", "N", "N", "N", "Ga", "Ga", "Ga", "Ga", "Ga", "Ga", "Ga", "Ga", "N", "N", "N", "N", "N", "N", "N", "N", "Ga", "Ga", "Ga", "Ga", "Ga", "Ga", "Ga", "Ga", "N", "N", "N", "N", "N", "N", "N", "N", "Ga", "Ga", "Ga", "Ga", "Ga", "Ga", "Ga", "Ga", "N", "N", "N", "N", "N", "N", "N", "N", "Ga", "Ga", "Ga", "Ga", "Ga", "Ga", "Ga", "Ga", "N", "N", "N", "N", "N", "N", "N", "N", "Ga", "Ga", "Ga", "Ga", "Ga", "Ga", "Ga", "Ga", "N", "N", "N", "N", "N", "N", "N", "N", "B", "B", "B", "Re", "Re", "Re", "Re", "Re", "B", "B", "B", "Re", "Re", "Re", "Re", "Re", "Re", "Re", "Re", "Re", "Re", "Re", "Re", "Re", "Re", "Re", "B", "B", "B", "B", "B", "Re", "Re", "Re", "Re", "Re", "Re", "Re", "Re", "Re", "Re", "B", "B", "B", "B", "B", "Re", "Re", "Re", "Re", "Re", "Re", "Re", "Re", "Re", "Re", "Re", "Re", "Re", "Re", "Re", "Re", "Re", "Re", "Re", "Re", "B", "B", "B", "B", "B", "Re", "Re", "Re", "Re", "Re", "Re", "Re", "Re", "Re", "Re", "B", "B", "B", "B", "B", "Re", "Re", "Re", "Re", "Re"], "cartesian_positions_angstrom": [[-1.561, 0.312, -15.223], [-5.694, 3.038, -15.231], [-6.637, 0.248, -15.258], [-8.541, -5.207, -15.265], [-7.578, -2.464, -15.259], [-3.264, 2.336, -14.085], [-4.192, -0.426, -14.123], [-10.259, -3.168, -14.026], [-5.104, -3.175, -14.048], [-6.049, -5.93, -13.97], [-2.62, 0.619, -13.019], [-3.487, -2.166, -13.113], [-7.539, 0.585, -13.151], [-8.541, -2.172, -13.086], [-9.575, -4.914, -13.071], [-1.575, -1.2, -13.008], [-0.624, 1.538, -13.069], [-7.591, -4.006, -13.085], [-6.558, -1.258, -13.053], [-5.608, 1.526, -13.05], [-4.803, -2.776, -10.703], [-6.42, -5.544, -10.827], [-4.712, 0.87, -10.082], [-3.091, -0.095, -10.714], [-6.386, -1.839, -10.066], [-3.221, 5.479, -10.791], [-1.55, 2.658, -10.725], [-7.988, -2.791, -10.732], [-4.791, 2.741, -10.742], [-7.97, -4.634, -10.02], [-4.828, -4.618, -10.091], [-6.376, 0.045, -10.728], [-9.584, -1.859, -10.12], [-3.22, -1.905, -10.002], [-3.148, 3.63, -10.101], [-1.581, 0.857, -9.953], [-4.804, -4.616, -8.122], [-6.379, 0.005, -7.484], [-3.2, -1.864, -8.068], [-9.575, -1.854, -8.143], [-1.587, 0.894, -8.045], [-7.965, -4.62, -8.083], [-3.173, 3.662, -8.126], [-4.772, 2.746, -7.472], [-7.977, -2.764, -7.476], [-6.378, -1.843, -8.095], [-4.76, 0.904, -8.111], [-9.563, -5.535, -7.444], [0.02, -0.028, -7.457], [-6.374, -5.549, -7.463], [-3.192, -0.024, -7.431], [-4.8, -2.784, -7.453], [-7.975, -2.764, -5.517], [-6.38, -0.001, -5.52], [-4.779, 2.752, -5.514], [-6.377, -5.536, -5.511], [-4.791, -2.774, -5.503], [-3.193, -0.011, -5.491], [-9.566, -5.528, -5.5], [0.008, -0.014, -5.508], [-9.565, -1.849, -4.865], [-4.785, -4.613, -4.869], [-3.19, -1.856, -4.868], [-7.968, -4.605, -4.872], [-6.381, -1.842, -4.874], [-4.788, 0.914, -4.868], [-3.191, 3.672, -4.864], [-1.59, 0.91, -4.868], [-9.565, -1.841, -2.917], [-4.783, -4.602, -2.917], [-3.188, -1.841, -2.917], [-7.971, -4.602, -2.917], [-6.377, -1.841, -2.917], [-4.783, 0.92, -2.917], [-3.188, 3.682, -2.917], [-1.594, 0.92, -2.917], [-7.971, -2.761, -2.277], [-6.377, 0.0, -2.277], [-4.783, 2.761, -2.277], [-6.377, -5.522, -2.277], [-4.783, -2.761, -2.277], [-3.188, 0.0, -2.277], [-9.565, -5.522, -2.277], [0.0, 0.0, -2.277], [-7.971, -2.761, -0.32], [-6.377, 0.0, -0.32], [-4.783, 2.761, -0.32], [-6.377, -5.522, -0.32], [-4.783, -2.761, -0.32], [-3.188, 0.0, -0.32], [-9.565, -5.522, -0.32], [0.0, 0.0, -0.32], [-9.565, -1.841, 0.32], [-4.783, -4.602, 0.32], [-3.188, -1.841, 0.32], [-7.971, -4.602, 0.32], [-6.377, -1.841, 0.32], [-4.783, 0.92, 0.32], [-3.188, 3.682, 0.32], [-1.594, 0.92, 0.32], [-9.565, -1.841, 2.277], [-4.783, -4.602, 2.277], [-3.188, -1.841, 2.277], [-7.971, -4.602, 2.277], [-6.377, -1.841, 2.277], [-4.783, 0.92, 2.277], [-3.188, 3.682, 2.277], [-1.594, 0.92, 2.277], [-7.971, -2.761, 2.917], [-6.377, 0.0, 2.917], [-4.783, 2.761, 2.917], [-6.377, -5.522, 2.917], [-4.783, -2.761, 2.917], [-3.188, 0.0, 2.917], [-9.565, -5.522, 2.917], [0.0, 0.0, 2.917], [-7.959, -2.755, 4.864], [-6.371, 0.001, 4.87], [-4.783, 2.753, 4.865], [-6.37, -5.519, 4.871], [-4.779, -2.759, 4.874], [-3.188, 0.0, 4.869], [-9.558, -5.522, 4.862], [0.005, -0.005, 4.863], [-9.558, -1.845, 5.492], [-4.772, -4.601, 5.513], [-3.18, -1.84, 5.512], [-7.968, -4.594, 5.504], [-6.369, -1.833, 5.527], [-4.779, 0.918, 5.528], [-3.188, 3.671, 5.494], [-1.589, 0.92, 5.498], [-1.577, 0.918, 7.439], [-3.191, 3.657, 7.434], [-9.544, -1.848, 7.435], [-3.171, -1.843, 7.461], [-7.959, -4.578, 7.453], [-4.76, -4.603, 7.468], [-6.357, -1.813, 7.489], [-4.784, 0.918, 7.488], [-6.375, -5.528, 8.043], [-3.174, 5.497, 8.042], [-1.585, 2.76, 8.077], [-4.761, -2.757, 8.099], [-7.946, -2.738, 8.124], [-3.166, 0.002, 8.106], [-4.778, 2.76, 8.132], [-6.366, 0.019, 8.179], [-11.085, -2.826, 9.973], [-6.367, -5.555, 9.98], [-1.592, 2.772, 10.014], [-4.762, -2.797, 10.045], [-3.15, -0.003, 10.043], [-4.764, 2.73, 10.104], [-7.926, -2.674, 10.098], [-6.373, 0.054, 10.199], [-7.972, -4.569, 10.594], [-9.591, -1.854, 10.645], [-3.181, 3.64, 10.715], [-1.502, 0.925, 10.637], [-4.872, -4.614, 10.708], [-3.153, -1.822, 10.74], [-6.267, -1.806, 10.748], [-4.689, 0.927, 10.78], [-7.777, -4.581, 12.054], [-1.11, 0.856, 12.042], [-3.437, -1.766, 12.226], [-10.095, -1.843, 12.742], [-5.73, -1.739, 12.766], [-3.296, 3.623, 12.785], [-5.731, -4.64, 12.83], [-4.132, 0.816, 12.817], [-9.298, -3.876, 12.909], [-4.086, -3.201, 13.039], [-7.975, -1.03, 13.031], [-8.489, -5.639, 13.897], [-7.611, -2.973, 13.905], [-6.446, 0.326, 13.968], [-1.564, -0.003, 13.896], [-5.429, 2.824, 14.025], [-4.039, -0.717, 14.937], [-3.043, 2.045, 14.919], [-10.136, -3.451, 14.958], [-5.942, -6.228, 15.002], [-5.034, -3.399, 15.044], [-4.612, 3.997, 16.248], [-8.464, -7.052, 16.184], [-5.562, 1.251, 16.253], [-7.547, -4.305, 16.202], [-6.571, -1.49, 16.162], [-7.745, 0.407, 16.428], [-3.563, -2.381, 16.434], [-8.678, -2.378, 16.376], [-2.63, 0.368, 16.388], [-9.65, -5.152, 16.385], [-4.274, -0.648, 17.659], [-3.299, 2.104, 17.665], [-5.251, -3.403, 17.682], [-10.302, -3.426, 17.665], [-6.205, -6.174, 17.676], [-6.663, 0.059, 18.481], [-5.702, 2.833, 18.503], [-7.611, -2.698, 18.478], [-1.538, 0.062, 18.493], [-8.578, -5.481, 18.499], [-3.196, -0.961, 19.762], [-2.252, 1.785, 19.773], [-4.169, -3.737, 19.774], [-9.251, -3.732, 19.762], [-8.304, -0.974, 19.758], [-6.292, -4.603, 19.94], [-5.323, -1.83, 19.936], [-10.434, -1.848, 19.945], [-4.378, 0.921, 19.94], [-3.41, 3.68, 19.939], [-6.874, 0.103, 21.165], [-5.916, 2.874, 21.166], [-7.822, -2.65, 21.159], [-1.774, 0.102, 21.164], [-8.784, -5.419, 21.162], [-4.323, -0.652, 22.177], [-3.365, 2.106, 22.177], [-5.272, -3.414, 22.172], [-10.375, -3.421, 22.179], [-6.232, -6.186, 22.179], [-4.917, 4.062, 23.388], [-8.741, -6.989, 23.38], [-5.872, 1.306, 23.393], [-7.781, -4.233, 23.384], [-6.828, -1.465, 23.39], [-8.023, 0.438, 23.588], [-3.883, -2.318, 23.599], [-8.976, -2.335, 23.583], [-2.924, 0.437, 23.591], [-9.928, -5.092, 23.588], [-4.594, -0.589, 24.869], [-3.637, 2.168, 24.868], [-5.55, -3.357, 24.865], [-10.655, -3.362, 24.861], [-6.511, -6.131, 24.863], [-6.963, 0.125, 25.65], [-5.99, 2.894, 25.661], [-7.915, -2.655, 25.644], [-1.846, 0.119, 25.65], [-8.861, -5.417, 25.652], [-3.553, -0.886, 26.888], [-2.609, 1.863, 26.884], [-4.489, -3.659, 26.881], [-9.625, -3.673, 26.871], [-8.638, -0.92, 26.88], [-6.657, -4.559, 27.16], [-5.706, -1.757, 27.161], [-10.807, -1.797, 27.177], [-4.753, 1.025, 27.181], [-3.792, 3.763, 27.185]]}}, {"contact_face": "(001)", "contact_strains_percent": [0.0, -2.5], "area_angstrom2": 52.8, "formula": "B21Ga54N54Re55", "electron_barrier_eV": 0.85, "hole_barrier_eV": 2.31, "interface_energy_J_per_m2": 2.82, "rough_electron_barrier_at_the_opposite_face_eV": 0.97, "k_mesh": [4, 4, 1], "largest_force_eV_per_angstrom": 0.055, "relaxation_settled": true, "thickest_mixed_layer_angstrom": 0.0, "contact_atoms": 76, "contact_atoms_over_3.6_angstrom_from_the_semiconductors": 55, "structure_from_the_learned_potential": {"lattice_angstrom": [[-3.188, 5.523, 0.0], [-6.377, -5.523, 0.0], [0.354, -0.941, 41.201]], "species": ["Re", "Re", "Re", "Re", "B", "B", "B", "Re", "Re", "B", "Re", "Re", "Re", "Re", "Re", "Ga", "Ga", "Ga", "N", "Ga", "N", "N", "N", "N", "N", "Ga", "Ga", "Ga", "Ga", "Ga", "N", "N", "N", "N", "N", "Ga", "N", "Ga", "Ga", "Ga", "Ga", "Ga", "Ga", "Ga", "Ga", "N", "N", "N", "N", "N", "N", "Ga", "Ga", "Ga", "Ga", "Ga", "Ga", "N", "N", "N", "N", "N", "N", "Ga", "Ga", "Ga", "Ga", "Ga", "Ga", "N", "N", "N", "N", "N", "N", "Ga", "Ga", "Ga", "Ga", "Ga", "Ga", "N", "N", "N", "N", "N", "N", "Ga", "Ga", "Ga", "Ga", "Ga", "Ga", "N", "N", "N", "N", "N", "N", "Ga", "Ga", "Ga", "Ga", "Ga", "Ga", "N", "N", "N", "N", "N", "N", "Ga", "Ga", "Ga", "Ga", "Ga", "Ga", "N", "N", "N", "N", "N", "N", "B", "B", "Re", "Re", "Re", "Re", "B", "B", "B", "Re", "Re", "Re", "Re", "Re", "Re", "Re", "Re", "B", "B", "B", "B", "Re", "Re", "Re", "Re", "Re", "Re", "Re", "Re", "Re", "Re", "Re", "Re", "B", "B", "B", "B", "Re", "Re", "Re", "Re", "Re", "Re", "Re", "Re", "Re", "Re", "Re", "Re", "B", "B", "B", "B", "Re", "Re", "Re", "Re", "Re", "Re", "Re", "Re"], "cartesian_positions_angstrom": [[-5.547, 1.249, -15.13], [-7.042, -4.214, -15.146], [-6.263, -1.511, -15.09], [-1.525, -1.465, -15.058], [-2.229, 0.332, -13.988], [-7.831, -2.525, -13.832], [-6.966, 0.163, -13.718], [-4.071, -0.708, -13.664], [-3.527, 2.176, -13.604], [-5.96, 2.948, -13.653], [-8.984, -0.601, -13.6], [-4.847, -3.396, -13.597], [-1.045, 1.295, -12.542], [-6.492, -1.594, -12.451], [-5.526, 1.128, -12.423], [-3.261, -0.074, -10.951], [-9.377, -0.121, -10.835], [-4.682, -2.9, -10.874], [-1.605, 0.86, -10.222], [-4.719, 2.846, -10.752], [-4.759, 0.925, -10.095], [-6.3, -1.922, -9.983], [-3.181, -1.848, -10.13], [-3.186, 3.68, -9.988], [-8.002, 0.91, -9.93], [-7.985, -2.729, -10.562], [-6.43, -0.047, -10.371], [-3.196, -1.838, -8.162], [-8.0, 0.932, -8.016], [-3.198, 3.688, -8.045], [-7.974, -2.789, -7.487], [-6.371, -0.002, -7.469], [-4.8, 2.766, -7.475], [-3.182, -0.002, -7.512], [-4.753, -2.753, -7.432], [-4.77, 0.936, -8.086], [-3.215, 5.523, -7.446], [-6.35, -1.869, -8.012], [-1.59, 0.894, -8.164], [-6.371, -0.001, -5.496], [-4.79, 2.762, -5.507], [-4.768, -2.756, -5.48], [-3.184, -0.001, -5.525], [-7.973, -2.775, -5.506], [-0.011, 0.001, -5.487], [-7.972, 0.917, -4.878], [-3.181, -1.832, -4.873], [-6.38, -1.846, -4.882], [-4.777, 0.919, -4.886], [-3.189, 3.676, -4.884], [-1.603, 0.917, -4.874], [-7.971, 0.92, -2.917], [-3.188, -1.841, -2.917], [-6.377, -1.841, -2.917], [-4.783, 0.92, -2.917], [-3.188, 3.682, -2.917], [-1.594, 0.92, -2.917], [-6.377, 0.0, -2.277], [-4.783, 2.761, -2.277], [-4.783, -2.761, -2.277], [-3.188, 0.0, -2.277], [-7.971, -2.761, -2.277], [0.0, 0.0, -2.277], [-6.377, 0.0, -0.32], [-4.783, 2.761, -0.32], [-4.783, -2.761, -0.32], [-3.188, 0.0, -0.32], [-7.971, -2.761, -0.32], [0.0, 0.0, -0.32], [-7.971, 0.92, 0.32], [-3.188, -1.841, 0.32], [-6.377, -1.841, 0.32], [-4.783, 0.92, 0.32], [-3.188, 3.682, 0.32], [-1.594, 0.92, 0.32], [-7.971, 0.92, 2.277], [-3.188, -1.841, 2.277], [-6.377, -1.841, 2.277], [-4.783, 0.92, 2.277], [-3.188, 3.682, 2.277], [-1.594, 0.92, 2.277], [-6.377, 0.0, 2.917], [-4.783, 2.761, 2.917], [-4.783, -2.761, 2.917], [-3.188, 0.0, 2.917], [-7.971, -2.761, 2.917], [0.0, 0.0, 2.917], [-6.375, 0.006, 4.863], [-4.776, 2.766, 4.86], [-4.78, -2.762, 4.861], [-3.191, 0.003, 4.865], [-7.974, -2.756, 4.867], [-0.001, 0.001, 4.857], [-7.977, 0.918, 5.512], [-3.182, -1.844, 5.506], [-6.373, -1.838, 5.501], [-4.784, 0.93, 5.521], [-3.192, 3.691, 5.527], [-1.593, 0.919, 5.505], [-6.37, -1.842, 7.435], [-3.17, -1.849, 7.442], [-1.592, 0.915, 7.443], [-7.99, 0.913, 7.452], [-4.785, 0.94, 7.466], [-3.193, 3.709, 7.477], [-1.596, 2.76, 8.059], [-4.769, -2.764, 8.076], [-3.196, -0.008, 8.076], [-6.387, -0.001, 8.092], [-0.011, 0.023, 8.177], [-4.769, 2.776, 8.167], [-1.613, 2.706, 9.977], [-4.725, -2.773, 10.0], [-3.171, -0.042, 9.998], [-6.433, -0.029, 10.013], [-4.726, 2.83, 10.135], [-0.042, 0.065, 10.17], [-6.346, -1.9, 10.585], [-4.826, 0.903, 10.621], [-3.188, -1.849, 10.731], [-1.706, 0.931, 10.738], [-7.937, 0.967, 10.759], [-3.072, 3.731, 10.755], [-4.566, 0.762, 12.014], [-6.589, -2.035, 12.042], [-2.377, 3.898, 12.719], [-3.452, -1.732, 12.795], [-7.628, 1.126, 12.789], [-2.554, 0.991, 12.815], [-7.254, -3.295, 12.974], [-1.494, -0.876, 13.05], [-6.671, -0.709, 13.083], [-4.963, 0.308, 14.021], [-5.658, -2.417, 14.094], [-6.51, -5.087, 14.117], [-4.231, 2.896, 14.154], [-1.838, 2.362, 15.046], [-6.607, 2.264, 15.056], [-2.624, -0.484, 15.063], [-7.442, -0.455, 15.107], [-1.318, 0.653, 16.438], [-5.29, 3.367, 16.463], [-6.858, -2.119, 16.492], [-6.074, 0.608, 16.496], [-4.849, -1.236, 16.43], [-5.676, -3.987, 16.441], [-4.075, 1.495, 16.437], [-3.31, 4.29, 16.404], [-7.473, -0.449, 17.845], [-1.881, 2.317, 17.824], [-6.664, 2.307, 17.836], [-2.667, -0.456, 17.836], [-0.23, 0.311, 18.746], [-4.211, 3.068, 18.739], [-5.805, -2.447, 18.746], [-5.008, 0.302, 18.752], [-6.402, -0.766, 20.106], [-7.201, -3.528, 20.092], [-5.602, 1.994, 20.096], [-1.623, -0.766, 20.092], [-2.818, 1.092, 20.149], [-3.614, -1.67, 20.151], [-8.396, -1.672, 20.144], [-7.598, 1.092, 20.151], [-0.288, 0.327, 21.485], [-4.27, 3.095, 21.476], [-5.866, -2.436, 21.483], [-5.072, 0.332, 21.497], [-7.509, -0.454, 22.481], [-1.928, 2.321, 22.484], [-6.699, 2.325, 22.471], [-2.716, -0.428, 22.479], [-1.388, 0.672, 23.886], [-5.427, 3.455, 23.909], [-6.98, -2.118, 23.883], [-6.192, 0.648, 23.865], [-4.979, -1.211, 23.795], [-5.755, -3.961, 23.78], [-4.203, 1.594, 23.821], [-3.393, 4.31, 23.791], [-7.595, -0.44, 25.245], [-2.031, 2.366, 25.242], [-6.79, 2.331, 25.24], [-2.845, -0.352, 25.23]]}, "structure_relaxed_in_r2scan": {"lattice_angstrom": [[-3.188, 5.523, 0.0], [-6.377, -5.523, 0.0], [0.213, -0.908, 41.352]], "species": ["Re", "Re", "Re", "Re", "B", "B", "B", "Re", "Re", "B", "Re", "Re", "Re", "Re", "Re", "Ga", "Ga", "Ga", "N", "Ga", "N", "N", "N", "N", "N", "Ga", "Ga", "Ga", "Ga", "Ga", "N", "N", "N", "N", "N", "Ga", "N", "Ga", "Ga", "Ga", "Ga", "Ga", "Ga", "Ga", "Ga", "N", "N", "N", "N", "N", "N", "Ga", "Ga", "Ga", "Ga", "Ga", "Ga", "N", "N", "N", "N", "N", "N", "Ga", "Ga", "Ga", "Ga", "Ga", "Ga", "N", "N", "N", "N", "N", "N", "Ga", "Ga", "Ga", "Ga", "Ga", "Ga", "N", "N", "N", "N", "N", "N", "Ga", "Ga", "Ga", "Ga", "Ga", "Ga", "N", "N", "N", "N", "N", "N", "Ga", "Ga", "Ga", "Ga", "Ga", "Ga", "N", "N", "N", "N", "N", "N", "Ga", "Ga", "Ga", "Ga", "Ga", "Ga", "N", "N", "N", "N", "N", "N", "B", "B", "Re", "Re", "Re", "Re", "B", "B", "B", "Re", "Re", "Re", "Re", "Re", "Re", "Re", "Re", "B", "B", "B", "B", "Re", "Re", "Re", "Re", "Re", "Re", "Re", "Re", "Re", "Re", "Re", "Re", "B", "B", "B", "B", "Re", "Re", "Re", "Re", "Re", "Re", "Re", "Re", "Re", "Re", "Re", "Re", "B", "B", "B", "B", "Re", "Re", "Re", "Re", "Re", "Re", "Re", "Re"], "cartesian_positions_angstrom": [[-5.584, 1.263, -15.186], [-7.051, -4.166, -15.216], [-6.259, -1.478, -15.172], [-1.57, -1.448, -15.165], [-2.258, 0.383, -14.079], [-7.943, -2.448, -13.952], [-7.112, 0.184, -13.855], [-4.071, -0.65, -13.738], [-3.613, 2.279, -13.666], [-5.961, 3.027, -13.686], [-9.138, -0.538, -13.62], [-4.864, -3.334, -13.619], [-1.055, 1.339, -12.687], [-6.513, -1.561, -12.641], [-5.594, 1.108, -12.601], [-3.272, -0.039, -10.925], [-9.466, -0.074, -10.829], [-4.72, -2.866, -10.871], [-1.624, 0.88, -10.189], [-4.715, 2.802, -10.801], [-4.773, 0.932, -10.058], [-6.3, -1.896, -9.984], [-3.172, -1.848, -10.147], [-3.182, 3.685, -10.02], [-8.011, 0.911, -9.96], [-7.966, -2.706, -10.642], [-6.433, -0.036, -10.468], [-3.187, -1.838, -8.181], [-7.995, 0.933, -8.05], [-3.195, 3.689, -8.086], [-7.971, -2.78, -7.479], [-6.375, 0.0, -7.452], [-4.794, 2.77, -7.47], [-3.184, -0.003, -7.496], [-4.75, -2.752, -7.434], [-4.776, 0.933, -8.096], [-3.215, 5.527, -7.452], [-6.348, -1.86, -8.04], [-1.6, 0.905, -8.175], [-6.376, -0.001, -5.5], [-4.789, 2.763, -5.517], [-4.769, -2.757, -5.494], [-3.186, -0.003, -5.53], [-7.974, -2.773, -5.515], [-0.013, 0.001, -5.504], [-7.975, 0.918, -4.868], [-3.182, -1.834, -4.864], [-6.38, -1.847, -4.871], [-4.779, 0.92, -4.875], [-3.188, 3.678, -4.874], [-1.602, 0.918, -4.866], [-7.971, 0.92, -2.917], [-3.188, -1.841, -2.917], [-6.377, -1.841, -2.917], [-4.783, 0.92, -2.917], [-3.188, 3.682, -2.917], [-1.594, 0.92, -2.917], [-6.377, 0.0, -2.277], [-4.783, 2.761, -2.277], [-4.783, -2.761, -2.277], [-3.188, 0.0, -2.277], [-7.971, -2.761, -2.277], [0.0, 0.0, -2.277], [-6.377, 0.0, -0.32], [-4.783, 2.761, -0.32], [-4.783, -2.761, -0.32], [-3.188, 0.0, -0.32], [-7.971, -2.761, -0.32], [0.0, 0.0, -0.32], [-7.971, 0.92, 0.32], [-3.188, -1.841, 0.32], [-6.377, -1.841, 0.32], [-4.783, 0.92, 0.32], [-3.188, 3.682, 0.32], [-1.594, 0.92, 0.32], [-7.971, 0.92, 2.277], [-3.188, -1.841, 2.277], [-6.377, -1.841, 2.277], [-4.783, 0.92, 2.277], [-3.188, 3.682, 2.277], [-1.594, 0.92, 2.277], [-6.377, 0.0, 2.917], [-4.783, 2.761, 2.917], [-4.783, -2.761, 2.917], [-3.188, 0.0, 2.917], [-7.971, -2.761, 2.917], [0.0, 0.0, 2.917], [-6.371, -0.002, 4.87], [-4.772, 2.758, 4.867], [-4.776, -2.772, 4.868], [-3.186, -0.005, 4.874], [-7.969, -2.764, 4.875], [0.003, -0.007, 4.865], [-7.971, 0.909, 5.509], [-3.178, -1.853, 5.501], [-6.367, -1.846, 5.497], [-4.78, 0.923, 5.516], [-3.186, 3.683, 5.524], [-1.587, 0.912, 5.503], [-6.357, -1.854, 7.444], [-3.161, -1.863, 7.449], [-1.578, 0.902, 7.454], [-7.975, 0.9, 7.462], [-4.774, 0.929, 7.474], [-3.182, 3.698, 7.486], [-1.582, 2.751, 8.05], [-4.757, -2.777, 8.074], [-3.186, -0.022, 8.055], [-6.372, -0.015, 8.088], [0.006, 0.011, 8.168], [-4.759, 2.766, 8.161], [-1.605, 2.692, 9.984], [-4.705, -2.801, 10.015], [-3.151, -0.046, 9.996], [-6.397, -0.04, 10.027], [-4.719, 2.811, 10.152], [-0.021, 0.047, 10.19], [-6.337, -1.923, 10.588], [-4.801, 0.888, 10.613], [-3.189, -1.852, 10.732], [-1.685, 0.915, 10.704], [-7.905, 0.939, 10.766], [-3.061, 3.711, 10.75], [-4.444, 0.818, 12.007], [-6.538, -2.044, 12.045], [-2.363, 3.852, 12.767], [-3.419, -1.748, 12.826], [-7.568, 1.088, 12.813], [-2.541, 0.998, 12.862], [-7.202, -3.311, 13.01], [-1.468, -0.86, 13.044], [-6.61, -0.733, 13.108], [-4.91, 0.293, 14.076], [-5.591, -2.415, 14.102], [-6.461, -5.111, 14.142], [-4.157, 2.963, 14.22], [-1.78, 2.331, 15.106], [-6.564, 2.239, 15.075], [-2.574, -0.476, 15.083], [-7.378, -0.466, 15.136], [-1.308, 0.628, 16.523], [-5.291, 3.37, 16.542], [-6.865, -2.117, 16.582], [-6.063, 0.611, 16.562], [-4.836, -1.257, 16.436], [-5.666, -3.984, 16.45], [-4.056, 1.471, 16.454], [-3.281, 4.264, 16.432], [-7.472, -0.434, 17.879], [-1.871, 2.31, 17.868], [-6.672, 2.309, 17.869], [-2.667, -0.452, 17.87], [-0.197, 0.313, 18.776], [-4.184, 3.062, 18.768], [-5.781, -2.44, 18.788], [-4.979, 0.292, 18.788], [-6.413, -0.748, 20.09], [-7.207, -3.521, 20.083], [-5.599, 1.997, 20.066], [-1.612, -0.758, 20.071], [-2.83, 1.126, 20.236], [-3.613, -1.639, 20.233], [-8.398, -1.644, 20.217], [-7.604, 1.132, 20.232], [-0.36, 0.343, 21.501], [-4.352, 3.116, 21.495], [-5.945, -2.402, 21.5], [-5.15, 0.358, 21.514], [-7.569, -0.416, 22.568], [-2.0, 2.367, 22.57], [-6.776, 2.386, 22.547], [-2.788, -0.371, 22.564], [-1.547, 0.743, 23.994], [-5.587, 3.529, 24.003], [-7.12, -2.046, 24.002], [-6.348, 0.708, 23.952], [-5.114, -1.161, 23.808], [-5.909, -3.931, 23.792], [-4.354, 1.624, 23.847], [-3.546, 4.358, 23.806], [-7.805, -0.342, 25.32], [-2.21, 2.458, 25.305], [-6.972, 2.417, 25.315], [-3.033, -0.267, 25.31]]}}], "notes_on_the_results": {"notes": ["the search could add or remove atoms at the chemical potentials given, as if from a reservoir, and the interface energy includes what that gained; had the two crystals been their only source, with pure elements left over, the same cells would give 2.99 J/m², or less if those elements reacted in turn"]}, "run_times": ["structure search with the learned potential PET-MAD, 3 runs (171 to 255 atoms): 611 to 1,190 s each on 16 vCPUs (AMD EPYC, Intel Xeon).", "r²SCAN relaxation in our DFT code, 2 runs (184 to 255 atoms): 429 to 913 s each on 16 vCPUs (Intel Xeon).", "r²SCAN single point in our DFT code (255 atoms): 411 s on 60 vCPUs (AMD EPYC).", "r²SCAN single point in our DFT code (184 atoms): 233 s on 16 vCPUs (AMD EPYC)."]}